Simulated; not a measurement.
{"series": "Core levels after a step on several surfaces: WF₆ binds at X–H and loses F as HF", "what_changes": "the surface", "about": "These values are gathered from the members' own records, and the series may have further members that aren't given here. A pair of members is compared in the methods that have both. The methods disagree on it if two put it in opposite orders, each by more than any stated margin, and it's otherwise too close to tell if one is within that margin. Signs are counted likewise. A percentage is null where the mean size is within the margin. Agreement between methods doesn't show that they're right.", "quantities": [{"quantity": "W 4f7/2 binding energy from the clean face's vacuum level, in eV", "methods_and_checks": ["Plane-wave PAW DFT in VASP 6.6.1, as the difference of total energies with and without a core hole, corrected on a surface for the hole's periodic images. Each functional takes the same structure, which r²SCAN+rVV10 in our DFT code relaxed, mostly from a learned potential's proposal. Each element's binding energies are tied to one measured line, so the functionals' agreement on their size shows little, and it's their changes between members that test them. The runs have a frozen core, and on our test molecules r²SCAN's 2p shifts of Al, Si, P and S were on average 6 to 7% larger than all-electron PySCF's, by up to 0.6 eV, and some metals' were off by as large a share or more. A small shift whose initial- and final-state parts nearly cancel can be off by a larger one. A member with unlike atoms of an element gives the sort that its note names. Unless the quantity names an element, that atom can be of another element from one member to the next, as the one that binds comes first. Outside metals each face has its own zero, its vacuum level, so a change of binding energy between faces includes that of their potentials, and spectra wouldn't show it as it stands. Members can differ in their site and coverage, and their own records have the known errors."], "members": [{"member": "4H-SiC(0001), with one OH on each top Si atom", "note": "4f7/2 of W in F5W, bonded to 5 F, and to O of the surface; its own record has a doubt; its sort is unchecked against measurements. Its energy was slow to settle, probably as electrons drifted into a level that the hole pulls down, so every functional's value may include some or all of that transfer.", "r²SCAN": 41.74, "HSE06": 42.43, "PBEsol": 41.15}, {"member": "AlN(10-10), with one NH₂ on each top Al and one H on each top N", "note": "4f7/2 of W in F5W, bonded to 5 F, and to N of the surface; its own record has a doubt; its sort is unchecked against measurements. Its energy was slow to settle, probably as electrons drifted into a level that the hole pulls down, so every functional's value may include some or all of that transfer.", "r²SCAN": 39.41, "HSE06": 39.81, "PBEsol": 38.93}, {"member": "AlN(10-10), with one OH on each top Al and one H on each top N", "note": "4f7/2 of W in F5W, bonded to 5 F, and to O of the surface; its own record has a doubt; its sort is unchecked against measurements. Its energy was slow to settle, probably as electrons drifted into a level that the hole pulls down, so every functional's value may include some or all of that transfer. Its values, but for PBEsol's, are from a second start, which stops sooner, with less transfer of electrons, and where a transfer is real the first may be the better.", "HSE06": 43.22, "PBEsol": 41.81}, {"member": "GaAs(110), with one OH on each top Ga and one H on each top As", "note": "4f7/2 of W in F5W, bonded to 5 F, and to O of the surface; its own record has a doubt; its sort is unchecked against measurements. Its energy was slow to settle, probably as electrons drifted into a level that the hole pulls down, so every functional's value may include some or all of that transfer.", "r²SCAN": 41.11, "HSE06": 41.74, "PBEsol": 40.54}, {"member": "Ge(100)-(2×1), with one OH and one H on each dimer, and every OH on the same side of the row", "note": "4f7/2 of W in F5W, bonded to 5 F, and to O of the surface; its own record has a doubt; its sort is unchecked against measurements. Its energy was slow to settle, probably as electrons drifted into a level that the hole pulls down, so every functional's value may include some or all of that transfer.", "r²SCAN": 40.68, "HSE06": 41.27, "PBEsol": 40.12}, {"member": "Ge(100)-(2×1), with one SH and one H on each dimer, and every SH on the same side of the row", "note": "4f7/2 of W in F5W, bonded to 5 F, and to S of the surface; its own record has a doubt; its sort is unchecked against measurements. Its energy was slow to settle, probably as electrons drifted into a level that the hole pulls down, so every functional's value may include some or all of that transfer.", "r²SCAN": 40.4, "HSE06": 40.88, "PBEsol": 39.88}, {"member": "Si₀.₅Ge₀.₅(100), with OH on each dimer's Si and H on its Ge, on alternate sides of the row", "note": "4f7/2 of W in F5W, bonded to 5 F, and to O of the surface; its own record has a doubt; its sort is unchecked against measurements. Its energy was slow to settle, probably as electrons drifted into a level that the hole pulls down, so every functional's value may include some or all of that transfer.", "r²SCAN": 40.22, "HSE06": 40.88, "PBEsol": 39.64}, {"member": "Si₀.₅Ge₀.₅(100)-(2×1), with one H on each dimer atom", "note": "4f7/2 of W in F5W, bonded to 5 F, and to Si of the surface; its own record has a doubt; its sort is unchecked against measurements. Its energy was slow to settle, probably as electrons drifted into a level that the hole pulls down, so every functional's value may include some or all of that transfer.", "r²SCAN": 39.94, "HSE06": 40.34, "PBEsol": 39.52}, {"member": "amorphous Al₂O₃ with 7.2 OH per nm²", "note": "4f7/2 of W in F5W, bonded to 5 F, and to O of the surface; its own record has a doubt; its sort is unchecked against measurements. Its energy was slow to settle, probably as electrons drifted into a level that the hole pulls down, so every functional's value may include some or all of that transfer. Its values, but for PBEsol's, are from a second start, which stops sooner, with less transfer of electrons, and where a transfer is real the first may be the better.", "HSE06": 43.21, "PBEsol": 42.05}, {"member": "amorphous InGaZnO₄ with 6.9 OH per nm²", "note": "4f7/2 of W in F5W, bonded to 5 F, and to 2 O of the surface; its own record has a doubt; its sort is unchecked against measurements. Its energy was slow to settle, probably as electrons drifted into a level that the hole pulls down, so every functional's value may include some or all of that transfer. Its values, but for PBEsol's, are from a second start, which stops sooner, with less transfer of electrons, and where a transfer is real the first may be the better.", "r²SCAN": 41.98, "HSE06": 42.51, "PBEsol": 41.29}, {"member": "hydroxylated bixbyite In₂O₃(111), with 3.4 bridging OH per nm²", "note": "4f7/2 of W in F5W, bonded to 5 F, and to O of the surface; its own record has a doubt; its sort is unchecked against measurements. Its energy was slow to settle, probably as electrons drifted into a level that the hole pulls down, so every functional's value may include some or all of that transfer.", "r²SCAN": 41.17, "HSE06": 41.94, "PBEsol": 40.6}, {"member": "hydroxylated hexagonal La₂O₃(0001), with 10.0 OH per nm²", "note": "4f7/2 of W in F5W, bonded to 5 F, and to 2 O of the surface; its own record has a doubt; its sort is unchecked against measurements. Its energy was slow to settle, as La₂O₃'s is without a hole too.", "r²SCAN": 39.63, "HSE06": 40.07, "PBEsol": 39.19}, {"member": "hydroxylated monoclinic HfO₂(-111), with 2.3 terminal OH and 2.3 bridging OH per nm²", "note": "4f7/2 of W in F5W, bonded to 5 F, and to 2 O of the surface; its own record has a doubt; its sort is unchecked against measurements. Its energy was slow to settle, probably as electrons drifted into a level that the hole pulls down, so every functional's value may include some or all of that transfer.", "r²SCAN": 41.63, "HSE06": 42.04, "PBEsol": 41.09}, {"member": "hydroxylated rutile SnO₂(110), with 4.7 terminal OH and 4.7 bridging OH per nm²", "note": "4f7/2 of W in F5W, bonded to 5 F, and to O of the surface; its own record has a doubt; its sort is unchecked against measurements. Its energy was slow to settle, probably as electrons drifted into a level that the hole pulls down, so every functional's value may include some or all of that transfer.", "r²SCAN": 42.59, "HSE06": 43.17, "PBEsol": 41.88}, {"member": "hydroxylated wurtzite ZnO(0001), with 5.6 bridging OH per nm²", "note": "4f7/2 of W in F5W, bonded to 5 F, and to 2 O of the surface; its own record has a doubt; its sort is unchecked against measurements. Its energy was slow to settle, probably as electrons drifted into a level that the hole pulls down, so every functional's value may include some or all of that transfer.", "r²SCAN": 39.3, "HSE06": 39.78, "PBEsol": 38.77}, {"member": "hydroxylated wurtzite ZnO(10-10), with 3.0 terminal OH, 3.0 bridging OH and 3.0 H₂O per nm²", "note": "4f7/2 of W in F5W, bonded to 5 F, and to O of the surface; its own record has a doubt; its sort is unchecked against measurements. Its energy was slow to settle, probably as electrons drifted into a level that the hole pulls down, so every functional's value may include some or all of that transfer. Its values, but for PBEsol's, are from a second start, which stops sooner, with less transfer of electrons, and where a transfer is real the first may be the better.", "PBEsol": 41.42}, {"member": "hydroxylated α-Al₂O₃(0001), with 15.3 bridging OH per nm²", "note": "4f7/2 of W in F5W, bonded to 5 F, and to O of the surface; its own record has a doubt; its sort is unchecked against measurements. Its energy was slow to settle, probably as electrons drifted into a level that the hole pulls down, so every functional's value may include some or all of that transfer. Its values, but for PBEsol's, are from a second start, which stops sooner, with less transfer of electrons, and where a transfer is real the first may be the better.", "r²SCAN": 41.25, "HSE06": 41.78, "PBEsol": 40.6}, {"member": "hydroxylated β-Ga₂O₃(010), with 5.8 terminal OH and 5.8 bridging OH per nm²", "note": "4f7/2 of W in F5W, bonded to 5 F, and to O of the surface; its own record has a doubt; its sort is unchecked against measurements. Its energy was slow to settle, probably as electrons drifted into a level that the hole pulls down, so every functional's value may include some or all of that transfer.", "r²SCAN": 42.44, "HSE06": 43.09, "PBEsol": 41.83}, {"member": "α-cristobalite SiO₂(101) with 4.9 single silanols per nm²", "note": "4f7/2 of W in F5W, bonded to 5 F, and to O of the surface; its own record has a doubt; its sort is unchecked against measurements. Its energy was slow to settle, probably as electrons drifted into a level that the hole pulls down, so every functional's value may include some or all of that transfer. Its values, but for PBEsol's, are from a second start, which stops sooner, with less transfer of electrons, and where a transfer is real the first may be the better.", "HSE06": 44.66, "PBEsol": 43.39}, {"member": "α-quartz SiO₂(10-10) with 7.6 vicinal silanols per nm²", "note": "4f7/2 of W in F5W, bonded to 5 F, and to O of the surface; its own record has a doubt; its sort is unchecked against measurements. Its energy was slow to settle, probably as electrons drifted into a level that the hole pulls down, so every functional's value may include some or all of that transfer.", "r²SCAN": 43.95, "HSE06": 44.6, "PBEsol": 43.32}, {"member": "β-Si₃N₄(0001) with 6.0 NH₂ and 6.0 NH per nm²", "note": "4f7/2 of W in F5W, bonded to 5 F, and to N of the surface; its own record has a doubt; its sort is unchecked against measurements. Its energy was slow to settle, probably as electrons drifted into a level that the hole pulls down, so every functional's value may include some or all of that transfer.", "r²SCAN": 39.26, "HSE06": 39.67, "PBEsol": 38.78}]}, {"quantity": "F 1s binding energy from the clean face's vacuum level, in eV", "methods_and_checks": ["Plane-wave PAW DFT in VASP 6.6.1, as the difference of total energies with and without a core hole, corrected on a surface for the hole's periodic images. Each functional takes the same structure, which r²SCAN+rVV10 in our DFT code relaxed, mostly from a learned potential's proposal. Each element's binding energies are tied to one measured line, so the functionals' agreement on their size shows little, and it's their changes between members that test them. The runs have a frozen core, and on our test molecules r²SCAN's 2p shifts of Al, Si, P and S were on average 6 to 7% larger than all-electron PySCF's, by up to 0.6 eV, and some metals' were off by as large a share or more. A small shift whose initial- and final-state parts nearly cancel can be off by a larger one. A member with unlike atoms of an element gives the sort that its note names. Unless the quantity names an element, that atom can be of another element from one member to the next, as the one that binds comes first. Outside metals each face has its own zero, its vacuum level, so a change of binding energy between faces includes that of their potentials, and spectra wouldn't show it as it stands. Members can differ in their site and coverage, and their own records have the known errors."], "members": [{"member": "4H-SiC(0001), with one OH on each top Si atom", "note": "1s of F in F5W, bonded to W; the mean of 1 at 689.99 and 4 at 690.86 in r²SCAN; its own record has a doubt; its sort is unchecked against measurements. At least one line's energy was slow to settle, probably as electrons drifted into a level that the hole pulls down, so every functional's value may include some or all of that transfer.", "r²SCAN": 690.69, "HSE06": 690.76, "PBEsol": 690.65}, {"member": "AlN(10-10), with one NH₂ on each top Al and one H on each top N", "note": "1s of F in F5W, bonded to W; the mean of 1 at 687.32 and 4 at 688.71 in r²SCAN; its own record has a doubt; its sort is unchecked against measurements", "r²SCAN": 688.43, "HSE06": 688.36, "PBEsol": 688.42}, {"member": "AlN(10-10), with one OH on each top Al and one H on each top N", "note": "1s of F in F5W, bonded to W; its own record has a doubt; its sort is unchecked against measurements", "r²SCAN": 690.93, "HSE06": 690.96, "PBEsol": 690.81}, {"member": "GaAs(110), with one OH on each top Ga and one H on each top As", "note": "1s of F in F5W, bonded to W; the mean of 1 at 689.71 and 4 at 690.42 in r²SCAN; its own record has a doubt; its sort is unchecked against measurements. At least one line's energy was slow to settle, probably as electrons drifted into a level that the hole pulls down, so every functional's value may include some or all of that transfer.", "r²SCAN": 690.28, "HSE06": 690.36, "PBEsol": 690.22}, {"member": "Ge(100)-(2×1), with one OH and one H on each dimer, and every OH on the same side of the row", "note": "1s of F in F5W, bonded to W; the mean of 1 at 689.53 and 4 at 690.25 in r²SCAN; its own record has a doubt; its sort is unchecked against measurements. At least one line's energy was slow to settle, probably as electrons drifted into a level that the hole pulls down, so every functional's value may include some or all of that transfer.", "r²SCAN": 690.11, "HSE06": 690.2, "PBEsol": 690.1}, {"member": "Ge(100)-(2×1), with one SH and one H on each dimer, and every SH on the same side of the row", "note": "1s of F in F5W, bonded to W; the mean of 1 at 689.38 and 4 at 690.09 in r²SCAN; its own record has a doubt; its sort is unchecked against measurements. At least one line's energy was slow to settle, probably as electrons drifted into a level that the hole pulls down, so every functional's value may include some or all of that transfer.", "r²SCAN": 689.95, "HSE06": 689.98, "PBEsol": 689.89}, {"member": "Si₀.₅Ge₀.₅(100), with OH on each dimer's Si and H on its Ge, on alternate sides of the row", "note": "1s of F in F5W, bonded to W; its own record has a doubt; its sort is unchecked against measurements. Its energy was slow to settle, probably as electrons drifted into a level that the hole pulls down, so every functional's value may include some or all of that transfer.", "r²SCAN": 689.87, "HSE06": 689.97, "PBEsol": 689.79}, {"member": "Si₀.₅Ge₀.₅(100)-(2×1), with one H on each dimer atom", "note": "1s of F in F5W, bonded to W; its own record has a doubt; its sort is unchecked against measurements. Its energy was slow to settle, probably as electrons drifted into a level that the hole pulls down, so every functional's value may include some or all of that transfer.", "r²SCAN": 689.71, "HSE06": 689.7, "PBEsol": 689.71}, {"member": "amorphous Al₂O₃ with 7.2 OH per nm²", "note": "1s of F in F5W, bonded to W; the mean of 1 at 690.38 and 4 at 690.97 in r²SCAN; its own record has a doubt; its sort is unchecked against measurements. At least one line's energy was slow to settle, probably as electrons drifted into a level that the hole pulls down, so every functional's value may include some or all of that transfer.", "r²SCAN": 690.85, "HSE06": 690.87, "PBEsol": 690.8}, {"member": "amorphous InGaZnO₄ with 6.9 OH per nm²", "note": "1s of F in F5W, bonded to W, and to Ga of the surface; its own record has a doubt; its sort is unchecked against measurements", "r²SCAN": 690.46, "HSE06": 690.5, "PBEsol": 690.35}, {"member": "hydroxylated bixbyite In₂O₃(111), with 3.4 bridging OH per nm²", "note": "1s of F in F5W, bonded to W, and to In of the surface; its own record has a doubt; its sort is unchecked against measurements", "r²SCAN": 690.41, "HSE06": 690.42, "PBEsol": 690.29}, {"member": "hydroxylated hexagonal La₂O₃(0001), with 10.0 OH per nm²", "note": "1s of F in F5W, bonded to W, and to 2 La of the surface; its own record has a doubt; its sort is unchecked against measurements. Its energy was slow to settle, as La₂O₃'s is without a hole too.", "r²SCAN": 687.96, "HSE06": 687.85, "PBEsol": 687.91}, {"member": "hydroxylated monoclinic HfO₂(-111), with 2.3 terminal OH and 2.3 bridging OH per nm²", "note": "1s of F in F5W, bonded to W, and to Hf of the surface; the mean of 2 at 689.87 and 1 at 690.30 in r²SCAN; its own record has a doubt; its sort is unchecked against measurements", "r²SCAN": 690.01, "HSE06": 689.99, "PBEsol": 689.99}, {"member": "hydroxylated rutile SnO₂(110), with 4.7 terminal OH and 4.7 bridging OH per nm²", "note": "1s of F in F5W, bonded to W; the mean of 1 at 690.28 and 4 at 691.01 in r²SCAN; its own record has a doubt; its sort is unchecked against measurements. At least one line's energy was slow to settle, probably as electrons drifted into a level that the hole pulls down, so every functional's value may include some or all of that transfer.", "r²SCAN": 690.86, "HSE06": 690.91, "PBEsol": 690.73}, {"member": "hydroxylated wurtzite ZnO(0001), with 5.6 bridging OH per nm²", "note": "1s of F in F5W, bonded to W, and to Zn of the surface; its own record has a doubt; its sort is unchecked against measurements", "r²SCAN": 687.66, "HSE06": 687.59, "PBEsol": 687.64}, {"member": "hydroxylated wurtzite ZnO(10-10), with 3.0 terminal OH, 3.0 bridging OH and 3.0 H₂O per nm²", "note": "1s of F in F5W, bonded to W; the mean of 1 at 689.79 and 4 at 690.71 in r²SCAN; its own record has a doubt; its sort is unchecked against measurements. At least one line's energy was slow to settle, probably as electrons drifted into a level that the hole pulls down, so every functional's value may include some or all of that transfer.", "r²SCAN": 690.53, "HSE06": 690.64, "PBEsol": 690.43}, {"member": "hydroxylated α-Al₂O₃(0001), with 15.3 bridging OH per nm²", "note": "1s of F in F5W, bonded to W; the mean of 1 at 688.93 and 4 at 689.94 in r²SCAN; its own record has a doubt; its sort is unchecked against measurements. At least one line's energy was slow to settle, probably as electrons drifted into a level that the hole pulls down, so every functional's value may include some or all of that transfer.", "r²SCAN": 689.74, "HSE06": 689.74, "PBEsol": 689.71}, {"member": "hydroxylated β-Ga₂O₃(010), with 5.8 terminal OH and 5.8 bridging OH per nm²", "note": "1s of F in F5W, bonded to W; the mean of 1 at 690.08 and 4 at 691.03 in r²SCAN; its own record has a doubt; its sort is unchecked against measurements. At least one line's energy was slow to settle, probably as electrons drifted into a level that the hole pulls down, so every functional's value may include some or all of that transfer.", "r²SCAN": 690.84, "HSE06": 690.89, "PBEsol": 690.74}, {"member": "zinc-blende ZnS(110), with one H₂S for each top Zn, a third of them split into SH and H", "note": "1s of F in F5W, bonded to W; the mean of 1 at 689.14 and 4 at 689.99 in r²SCAN; its own record has a doubt; its sort is unchecked against measurements. At least one line's energy was slow to settle, probably as electrons drifted into a level that the hole pulls down, so every functional's value may include some or all of that transfer.", "r²SCAN": 689.82, "HSE06": 689.88, "PBEsol": 689.79}, {"member": "α-cristobalite SiO₂(101) with 4.9 single silanols per nm²", "note": "1s of F in F5W, bonded to W; its own record has a doubt; its sort is unchecked against measurements. Its energy was slow to settle, probably as electrons drifted into a level that the hole pulls down, so every functional's value may include some or all of that transfer.", "r²SCAN": 692.14, "HSE06": 692.2, "PBEsol": 692.07}, {"member": "α-quartz SiO₂(10-10) with 7.6 vicinal silanols per nm²", "note": "1s of F in F5W, bonded to W; its sort is unchecked against measurements", "r²SCAN": 692.13, "HSE06": 692.17, "PBEsol": 692.04}, {"member": "β-Si₃N₄(0001) with 6.0 NH₂ and 6.0 NH per nm²", "note": "1s of F in F5W, bonded to W; the mean of 1 at 687.25 and 4 at 688.39 in r²SCAN; its own record has a doubt; its sort is unchecked against measurements. At least one line's energy was slow to settle, probably as electrons drifted into a level that the hole pulls down, so every functional's value may include some or all of that transfer.", "r²SCAN": 688.16, "HSE06": 688.12, "PBEsol": 688.18}], "agreement": {"margin": 0.1, "all methods": {"on_each_member's_sign": {"agree": 22, "disagree": 0}, "on_each_pair's_order": {"agree": 208, "disagree": 0, "too_close_to_tell": 23}}, "HSE06 against r²SCAN": {"on_each_member's_sign": {"agree": 22, "disagree": 0}, "on_each_pair's_order": {"agree": 213, "disagree": 0, "too_close_to_tell": 18}, "mean_difference": 0.0236, "mean_absolute_difference_as_percent_of_the_mean_size": 0.0, "mean_absolute_difference_in_changes_between_members_as_percent_of_their_mean_size": 5.1}, "PBEsol against r²SCAN": {"on_each_member's_sign": {"agree": 22, "disagree": 0}, "on_each_pair's_order": {"agree": 209, "disagree": 0, "too_close_to_tell": 22}, "mean_difference": -0.0582, "mean_absolute_difference_as_percent_of_the_mean_size": 0.0, "mean_absolute_difference_in_changes_between_members_as_percent_of_their_mean_size": 3.9}}}, {"quantity": "shift from the substrate's own line, of a surface atom that the species has changed, in eV", "methods_and_checks": ["Plane-wave PAW DFT in VASP 6.6.1, as the difference of total energies with and without a core hole, corrected on a surface for the hole's periodic images. Each functional takes the same structure, which r²SCAN+rVV10 in our DFT code relaxed, mostly from a learned potential's proposal. Each element's binding energies are tied to one measured line, so the functionals' agreement on their size shows little, and it's their changes between members that test them. The runs have a frozen core, and on our test molecules r²SCAN's 2p shifts of Al, Si, P and S were on average 6 to 7% larger than all-electron PySCF's, by up to 0.6 eV, and some metals' were off by as large a share or more. A small shift whose initial- and final-state parts nearly cancel can be off by a larger one. A member with unlike atoms of an element gives the sort that its note names. Unless the quantity names an element, that atom can be of another element from one member to the next, as the one that binds comes first. Outside metals each face has its own zero, its vacuum level, so a change of binding energy between faces includes that of their potentials, and spectra wouldn't show it as it stands. Members can differ in their site and coverage, and their own records have the known errors."], "members": [{"member": "AlN(10-10), with one NH₂ on each top Al and one H on each top N", "note": "1s of surface N bonded to Al, and to W of the species; its own record has a doubt; its sort is unchecked against measurements", "r²SCAN": -0.32, "HSE06": -0.21, "PBEsol": -0.32}, {"member": "Si₀.₅Ge₀.₅(100)-(2×1), with one H on each dimer atom", "note": "2p3/2 of surface Si bonded to 3 Ge, and to W of the species; its sort is unchecked against measurements", "r²SCAN": 0.09, "HSE06": 0.19, "PBEsol": 0.07}, {"member": "TiN(111), with a full layer of NH in the places of the next N", "note": "1s of surface N bonded to 3 Ti, and to W of the species; its sort is unchecked against measurements", "r²SCAN": -0.48, "RPBE": -0.51, "PBEsol": -0.5}, {"member": "amorphous Al₂O₃ with 7.2 OH per nm²", "note": "1s of surface O bonded to Al, and to W of the species; its own record has a doubt; its sort is unchecked against measurements", "r²SCAN": 1.04, "HSE06": 1.17, "PBEsol": 1.02}, {"member": "amorphous InGaZnO₄ with 6.9 OH per nm²", "note": "1s of surface O bonded to Ga, and to W of the species; its own record has a doubt; its sort is unchecked against measurements", "r²SCAN": 2.08, "HSE06": 2.23, "PBEsol": 1.93}, {"member": "hydroxylated bixbyite In₂O₃(111), with 3.4 bridging OH per nm²", "note": "3d5/2 of surface In bonded to 5 O, and to F of the species; its own record has a doubt; its sort is unchecked against measurements", "r²SCAN": 0.34, "HSE06": 0.36, "PBEsol": 0.32}, {"member": "hydroxylated hexagonal La₂O₃(0001), with 10.0 OH per nm²", "note": "1s of surface O bonded to 2 La, and to W of the species; its own record has a doubt; its sort is unchecked against measurements. Its energy was slow to settle, as La₂O₃'s is without a hole too.", "r²SCAN": 1.83, "HSE06": 1.95, "PBEsol": 1.68}, {"member": "hydroxylated monoclinic HfO₂(-111), with 2.3 terminal OH and 2.3 bridging OH per nm²", "note": "4f7/2 of surface Hf bonded to 6 O, and to F of the species; its own record has a doubt; its sort is unchecked against measurements", "r²SCAN": 0.29, "HSE06": 0.31, "PBEsol": 0.28}, {"member": "hydroxylated rutile SnO₂(110), with 4.7 terminal OH and 4.7 bridging OH per nm²", "note": "1s of surface O bonded to Sn, and to W of the species; its own record has a doubt; its sort is unchecked against measurements", "r²SCAN": 0.92, "HSE06": 0.98, "PBEsol": 0.87}, {"member": "hydroxylated wurtzite ZnO(0001), with 5.6 bridging OH per nm²", "note": "1s of surface O bonded to Zn, and to W of the species; its own record has a doubt; its sort is unchecked against measurements. Its energy was slow to settle, probably as electrons drifted into a level that the hole pulls down, so every functional's value may include some or all of that transfer. Its polar slab has a field that, by a PBEsol test of one ending, lowers the top's lines against the substrate's own by roughly 0.2 eV, which can be most of a shift.", "HSE06": 0.76, "PBEsol": 0.36}, {"member": "hydroxylated wurtzite ZnO(10-10), with 3.0 terminal OH, 3.0 bridging OH and 3.0 H₂O per nm²", "note": "1s of surface O bonded to Zn, and to W of the species; its own record has a doubt; its sort is unchecked against measurements. Its energy was slow to settle, probably as electrons drifted into a level that the hole pulls down, so every functional's value may include some or all of that transfer.", "r²SCAN": 1.65, "HSE06": 1.81, "PBEsol": 1.49}, {"member": "hydroxylated α-Al₂O₃(0001), with 15.3 bridging OH per nm²", "note": "1s of surface O bonded to Al, and to W of the species; its sort is unchecked against measurements", "r²SCAN": 1.49, "HSE06": 1.62, "PBEsol": 1.41}, {"member": "hydroxylated β-Ga₂O₃(010), with 5.8 terminal OH and 5.8 bridging OH per nm²", "note": "1s of surface O bonded to Ga, and to W of the species; its sort is unchecked against measurements", "r²SCAN": 1.22, "HSE06": 1.31, "PBEsol": 1.13}, {"member": "zinc-blende ZnS(110), with one H₂S for each top Zn, a third of them split into SH and H", "note": "2p3/2 of surface S bonded to Zn, and to W of the species; its own record has a doubt; its sort is unchecked against measurements. Its energy was slow to settle, probably as electrons drifted into a level that the hole pulls down, so every functional's value may include some or all of that transfer.", "HSE06": 0.39, "PBEsol": 0.2}, {"member": "α-cristobalite SiO₂(101) with 4.9 single silanols per nm²", "note": "1s of surface O bonded to Si, and to W of the species; its sort is unchecked against measurements", "r²SCAN": 0.65, "HSE06": 0.74, "PBEsol": 0.64}, {"member": "α-quartz SiO₂(10-10) with 7.6 vicinal silanols per nm²", "note": "1s of surface O bonded to Si, and to W of the species; its sort is unchecked against measurements", "r²SCAN": 0.46, "HSE06": 0.55, "PBEsol": 0.45}, {"member": "β-Si₃N₄(0001) with 6.0 NH₂ and 6.0 NH per nm²", "note": "1s of surface N bonded to Si, and to W of the species; its own record has a doubt; its sort is unchecked against measurements", "r²SCAN": -0.03, "HSE06": 0.11, "PBEsol": -0.03}]}]}